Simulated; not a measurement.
{"formula": "Y2Se3", "space_group": "Fddd", "property": "point defect", "of": {"defect": "Br on Se's site", "site": ["Se", "16e", 0.368, 0.125, 0.125]}, "method": {"name": "r²SCAN+rVV10 supercell at one k-point, searched from several starting structures in PBEsol, corrected for its size, and set against HSE06's band edges", "program": "VASP 6.6.1, with our DFT code for the band edges and the permittivity, and pydefect 0.10.1 for the correction"}, "notes": ["Charges from +1 to −1 were calculated, in a supercell of 60 atoms whose images lie 11.5 Å apart. There, at one mean-value k-point, away from Γ, VASP relaxed eleven defect structures with PBEsol, and then, with r²SCAN+rVV10, the best at each charge that the defect held. A relaxation stops, often at its first step in the second functional, once it is predicted to gain under 4 meV more in the first or 8 meV in the second, and that gain is counted. One that runs out of steps may have up to 50 meV left. The size correction (after Kumagai and Oba) uses a static permittivity of 14.3 to 15.1 by axis. Of two sites it is on the one that is lowest at a charge of +1, by 0.08 eV in PBEsol. Its other charges were started only there, and on another site its levels may differ.", "Only the nearest neighbours are listed, so longer bonds may be left out.", "The remaining notes are on the crystal's structure and ground state.", "The gap in r²SCAN+rVV10 is typically 20 to 30% too narrow, by our tests."], "caution": "Some of these results are doubtful; see the notes after them.", "values": {"host_band_gap_eV": 2.07, "stable_charges": [1, 0], "transition_levels": [{"charges": "+1/0", "above_valence_band_eV": 2.05, "below_conduction_band_eV": 0.03, "kind": "shallow donor"}], "formation_energy_with_fermi_level_at_valence_band_top_eV": {"+1": -1.61, "0": 0.43}, "formation_energy_with_fermi_level_in_mid_gap_eV": -0.58, "growth_for_these_energies": {"favours_the_defect": "most", "chemical_potentials_from_elements_at_0_K_eV": {"Br": -2.2, "Se": -2.32}, "in_equilibrium_with": ["solid Y₃Se₄ (structure by analogy)", "solid YSeBr from Alexandria"]}}, "structure": {"origin_choice": 2, "cell": {"a": 8.176, "b": 11.46, "c": 24.404}, "sites": [["Y", "16g", 0.125, 0.125, 0.0409], ["Y", "16g", 0.125, 0.125, 0.3779], ["Se", "16e", 0.368, 0.125, 0.125], ["Se", "32h", 0.1178, 0.3729, 0.2063]], "relaxed_in": "r²SCAN+rVV10", "starting_structure": "a calculated one from the Materials Project"}, "ground_state": {"method": "r²SCAN+rVV10", "program": "our DFT code", "energy_above_hull_meV_per_atom": 0, "magnetic_order": "none"}, "notes_on_the_results": {"notes": ["Aligned by the mean electrostatic potential, HSE06's valence-band top lies 0.26 eV below r²SCAN+rVV10's, and its conduction-band bottom 0.16 eV above r²SCAN+rVV10's, whose gap is 1.65 eV with the supercell's settings. Unless it is said below, a deep level stays put while those edges move, so its depth changes by that edge's shift.", "The level (+1/0) is shallow: no deeper state of its electron was found by a search that began in PBEsol, and a hydrogen-like model with a calculated band mass of 0.46 free-electron masses binds it by roughly 0.028 eV.", "At a charge of +1, it has 4 Y at 2.99 to 3.02 Å, where Se had 4 Y at 2.86 Å.", "At a charge of −1 the extra electrons spread widely from each of the search's usual starting structures that settled in PBEsol, whose conduction band lies too low. So four distorted starting structures were relaxed again at a k-point where that band lies 0.25 eV higher. None gave a settled structure with those electrons localised in the gap. A DX centre isn't ruled out.", "Br₂ is taken as no richer than at 1000 K and 1 bar, and all else is at 0 K. With the Fermi level less than 1.61 eV above the valence-band top its energy is below zero, so it would form until it had pushed the Fermi level back."], "on_the_method": {"known_error": "Twenty donors' levels were 0.15 eV from measured ones on average, but the seven deeper than 0.1 eV were 0.4 off and the worst 1.4; formation energies were 0.5 eV off for Schottky and Frenkel pairs, nearly all in halides, and a like calculation of neutral oxygen vacancies was 0.8 eV off."}}, "run_times": {"this_property": ["Our DFT code, r²SCAN single point (20 atoms, 25 k-points): 19 s on 4 vCPUs (AMD EPYC).", "Our DFT code, r²SCAN single point (20 atoms, 96 k-points): 13 s on 16 vCPUs (AMD EPYC).", "Our DFT code, r²SCAN single point with band energies (20 atoms, 25 k-points, bands at 33 k-points): 14 s on 16 vCPUs (AMD EPYC).", "Our DFT code, r²SCAN single point with band energies (20 atoms, 25 k-points, bands at 8 k-points): 22 s on 4 vCPUs (AMD EPYC).", "Our DFT code, HSE06 single point with band energies (20 atoms, 25 k-points, bands at 1 k-point): 2.8 min on 32 vCPUs (AMD EPYC).", "Our DFT code, r²SCAN single point with band energies (20 atoms, 32 k-points, bands at 4 k-points): 20 s on 4 vCPUs (AMD EPYC).", "Our DFT code, r²SCAN DFPT Γ-point phonons, permittivity and Born charges with their ground state (20 atoms, 32 k-points, further k-points of its own for the field's response): 2.4 min on 16 vCPUs (AMD EPYC).", "pydefect, finite-size charge corrections, 10 runs: 2 to 3 s each on 4 vCPUs (AMD EPYC), summing to 24 s.", "Its runs, timed or not, include those on the perfect crystal, and any on an element, but not those behind its hull of competing phases."]}}